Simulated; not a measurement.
{"formula": "Mn2Ir", "space_group": "Cmcm", "property": "magnetic ground state among collinear orders", "method": {"name": "r²SCAN", "program": "dft", "known_error": "On metals of V to Ni other than oxides and halides in our tests, it told rightly whether a magnet has a net moment or is an antiferromagnet in 82 of 96, made strong magnets' net moments 14% too large on average, and gave moments to 13 of 22 that have no magnetic order. Its competing phases and elements may have used any of our builds. Put on one zero, their energies agreed within 0.13 meV per atom in nine of ten, but about one magnetic run in fifty ended in another state."}, "notes": ["The moments are spins alone, and a site's is that within a sphere whose radius is about 0.4 of its atom's shortest bond.", "A label such as Mn1 counts that element's sites, in the structure's order.", "The values with spin–orbit coupling rest on a further run, with no atom moved and the spins started along c. All the others leave it out.", "r²SCAN can give a metal moments that are too large, or that the real one lacks, and can choose the wrong order.", "r²SCAN's large moments on Mn made several metals' volumes over 5% too large in our tests."], "caution": "Some of these results are doubtful; see the notes after them.", "values": {"magnetic_order": "antiferromagnetic", "kind_of_order_is_decided_in_this_method": true, "net_moment_μB_per_formula_unit": 0.0, "site_moments_μB": {"Mn1": [3.58, -3.58], "Mn2": [3.68, -3.68], "Ir": [0.06, -0.06]}, "with_spin_orbit": {"sizes_of_spin_moments_μB": {"Mn": {"from": 3.55, "to": 3.66}}}, "without_it_on_the_same_k_points": {"sizes_of_spin_moments_μB": {"Mn": {"from": 3.57, "to": 3.68}}}, "list_of_orders": [{"order": "the ground state's order (spins opposed in all of the Mn1–Mn1 pairs at 2.63 Å, all of the Mn2–Mn2 pairs at 2.67 Å, all of the Mn1–Mn2 pairs at 2.73 Å and none at 2.77 Å)", "energy_meV_per_magnetic_atom": -496}, {"order": "spins opposed in all of the Mn1–Mn1 pairs at 2.63 Å, none of the Mn2–Mn2 pairs at 2.67 Å, all of the Mn1–Mn2 pairs at 2.73 Å and all at 2.77 Å", "energy_meV_per_magnetic_atom": -431}, {"order": "spins opposed in all of the Mn1–Mn1 pairs at 2.63 Å, all of the Mn2–Mn2 pairs at 2.67 Å, none of the Mn1–Mn2 pairs at 2.73 Å and all at 2.77 Å", "energy_meV_per_magnetic_atom": -412}, {"order": "parallel spins", "energy_meV_per_magnetic_atom": 0}]}, "structure": {"cell": {"a": 3.748, "b": 11.653, "c": 3.797}, "sites": [["Mn", "4c", 0, 0.0782, 0.25], ["Mn", "4c", 0, 0.7531, 0.25], ["Ir", "4c", 0, 0.4144, 0.25]], "relaxed_in": "r²SCAN", "starting_structure": "a calculated one from the Alexandria database"}, "ground_state": {"method": "r²SCAN", "program": "dft", "energy_above_hull_meV_per_atom": 12}, "notes_on_the_results": {"notes": ["By their coarse meshes of k-points, the list's energies can be several meV off.", "The crystal lies 12 meV per atom above another structure of this formula, one from our own calculations in space group Cmmm.", "Spins are opposed in all of the Mn1–Mn1 pairs at 2.63 Å and in all of the Mn2–Mn2 pairs at 2.67 Å. The spins form alternating (001) layers, 1.9 Å apart.", "This is the lowest state found from 33 collinear starts. The list's distances and energies, per Mn, are from rougher runs with fewer k-points, on one structure close to the final one. With the two compared states relaxed and with the full k-points, this state lies 331 meV per Mn below parallel spins. The list leaves out further states, from −394 up."]}}